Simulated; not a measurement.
{"formula": "TaNiGe", "space_group": "Pnma", "property": "vacancy", "of": {"defect": "Ge vacancy", "ends_as": "Ni on Ge's site, 4.4 Å from a vacancy of Ni", "charge": 0}, "method": {"name": "r²SCAN supercell, relaxed in a fixed cell", "program": "dft", "known_error": "In 25 pure metals the vacancy's energy was 0.3 eV from the measured one on average and up to 1.1 eV off; no alloy or metallic compound was checked, and of magnetic compounds only two oxides, whose O vacancies were 0.3 and 0.9 eV too high."}, "notes": ["It is in a supercell of 48 atoms that repeats every 9.5 Å.", "In the compound the chemical potential of Ge is at most its element's, and wherever it is lower, the vacancy costs less by as much.", "The values leave out spin–orbit coupling."], "structure": {"cell": {"a": 6.26, "b": 3.746, "c": 7.15}, "sites": [["Ta", "4c", 0.0146, 0.25, 0.1763], ["Ni", "4c", 0.1636, 0.25, 0.5738], ["Ge", "4c", 0.2857, 0.25, 0.8866]], "relaxed_in": "r²SCAN", "starting_structure": "a calculated one from the Materials Project"}, "values": {"formation_energy_with_its_atom_put_in_its_element_eV": 2.1, "the_same_with_no_atom_moved_eV": 3.52, "element_as": "Ge (space group Fd-3m)", "change_of_net_moment_muB": 0.0}, "ground_state": {"method": "r²SCAN", "program": "dft", "energy_above_hull_meV_per_atom": 0, "magnetic_order": "none"}, "notes_on_the_results": {"notes": ["Relaxing moves the nearest atoms: 4 Ni by between 0.07 Å inwards and 0.11 Å outwards; 5 Ta by 0.03 to 0.18 Å inwards. One Ni atom moves into the empty site and leaves its own, so the defect is an antisite, 4.4 Å from a vacancy of Ni. The distances that shorten by 0.4 Å or more, to under 3.6 Å, are 1 Ni–Ta from 5.79 to 2.51 Å, 2 Ni–Ta from 6.01 to 2.58 Å, 1 Ni–Ni from 6.75 to 2.36 Å, 1 Ni–Ni from 3.75 to 2.38 Å, 1 Ni–Ni from 4.18 to 2.39 Å, 1 Ni–Ni from 5.49 to 2.45 Å and 1 more, which may include new bonds.", "A learned potential (PET-OMat) gave DFT its first guess, and found no other low minimum by pushing the atoms around this vacancy. The potential also relaxed nearby atoms of other elements into the empty site. Only its lowest result was a further starting structure for DFT, with one Ni moved in from 4.4 Å away, though the nearest Ni lies at 2.3 Å. That led to the lowest form. A form with the site still empty could persist behind a barrier, which wasn't calculated. Such a search can miss a still lower form. Also relaxed: the same site from its first guess, 0.62 eV higher (its largest move is Ni's 0.24 Å)."]}, "run_times": {"this_property": ["The learned potential PET-OMat, relaxations of a supercell with a vacancy (47 atoms, 1 defect position): 21 s on 16 vCPUs (Intel Xeon).", "r²SCAN relaxation in a fixed cell (47 atoms, 3×3×3 k-mesh, 6 steps): 2.8 min on 4 vCPUs (AMD EPYC 9R45).", "r²SCAN relaxation in a fixed cell, 2 runs (3×3×3 k-mesh, 5 steps): 67 s (47 atoms) and 3.0 min (48 atoms) on 16 vCPUs (Intel Xeon).", "r²SCAN single point, 7 runs: from 10 s (12 atoms, 108 k-points) to 11 min (47 atoms, 3×3×3 k-mesh, spin-polarised) on 4 vCPUs (Intel Xeon), summing to 29 min.", "r²SCAN single point, 2 runs (47 atoms, 6×6×6 k-mesh): 2.7 to 5.5 min each on 16 vCPUs.", "Together these used 5.5 vCPU-hours.", "Its runs, timed or not, include those on the perfect crystal, but not any shared ones behind its element's energy.", "Besides those, the learned potential PET-OMat, relaxations with an atom of another element moved into the empty site: 5 min on 16 vCPUs (AMD EPYC), for 64 vacancies at once."]}}